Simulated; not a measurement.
{"formula": "V2GaC", "space_group": "P6_3/mmc", "property": "plasma frequency and Fermi velocity", "method": {"name": "r²SCAN", "program": "The DFT code and BoltzTraP2 26.3.1", "known_error": "In our tests on 28 metals, its plasma frequencies missed the measured ones by 13% in the median and were mostly too high, most of all in the magnets Fe and FeSn, at 1.7 and 2.6 times the measured."}, "notes": ["BoltzTraP2 interpolated the bands from 208 irreducible k-points. The sums over the Fermi surface are at 300 K, without spin–orbit coupling. The plasma frequency is Drude's, unscreened. All electrons are taken to have one mean free path λ, which isn't calculated. Correlations that make electrons heavier are left out."], "structure": {"cell": {"a": 2.917, "c": 12.777}, "sites": [["V", "4f", "1/3", "2/3", 0.586], ["Ga", "2c", "1/3", "2/3", 0.25], ["C", "2a", 0, 0, 0]], "relaxed_in": "r²SCAN", "starting_structure": "a calculated one from the Materials Project"}, "values": {"plasma_frequency_eV": 4.01, "rms_fermi_velocity_1e5_m_per_s": 3.48, "resistivity_times_mean_free_path_1e-16_ohm_m2": 11.8, "lowest_plasma_frequency_eV": 2.85, "highest_plasma_frequency_eV": 4.48, "resistivity_times_mean_free_path_along_best_axis_1e-16_ohm_m2": 9.97, "resistivity_times_mean_free_path_along_worst_axis_1e-16_ohm_m2": 18.7}, "ground_state": {"method": "r²SCAN", "program": "dft", "energy_above_hull_meV_per_atom": 0, "magnetic_order": "none"}, "notes_on_the_results": {"notes": ["The plasma frequency is 4.48 eV in the ab plane and 2.85 along c, with a root mean square of 4.01.", "The resistivity times λ is 9.97 × 10⁻¹⁶ Ω m² in the ab plane and 18.7 along c, with a harmonic mean of 11.8."]}, "run_times": {"this_property": ["r²SCAN single point with band energies, 2 runs (8 atoms, 588 k-points): 6 s (bands at 90 k-points) and 8 s (bands at 208 k-points) on 4 vCPUs (AMD EPYC).", "r²SCAN single point with band energies (8 atoms, 588 k-points, bands at 320 k-points): 11 s on 16 vCPUs (Intel Xeon).", "BoltzTraP2, band interpolation and Boltzmann transport, 2 runs (8 atoms): 7 s (8 bands, 90 irreducible k-points) and 9 s (9 bands, 208 irreducible k-points) on 4 vCPUs (AMD EPYC).", "Together these used 4.9 vCPU-minutes."]}}